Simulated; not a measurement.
{"step": "SiH3Cl* → SiH2Cl* + H*", "covered_by": "F*, 8 in the cell, or 5.1 a nm²", "face": "PtSi(011)", "about": "Part of a network of reactions for the thermal atomic layer deposition of PtSi on itself. The slab was cut from the crystal at rev-vdW-DF2's lattice (a = 5.657, b = 3.626, c = 5.967 Å), and is 8.2 Å thick, with its lowest 50% of atoms held and Si outermost. In rev-vdW-DF2 it had the lowest surface energy of 37 endings of 9 low-index faces that aren't polar, each in its smallest cell, at chemical potentials midway between those of the film's equilibria with its two neighbouring solids. In rev-vdW-DF2's tests of this slab with Cl, CO and an adatom, a finer k-mesh than the energies' moved an energy of adsorption by up to 0.02 eV (1.4%), and more held layers by 0.11 eV (9.7%), where the percentages are of those energies' mean size.", "method": "Plane-wave PAW DFT in our DFT code. rev-vdW-DF2 made the structures and vibrations, from starts that learned potentials proposed, and r²SCAN+rVV10, optB88-vdW and RPBE are single points on those structures. optB88-vdW is close kin to rev-vdW-DF2, so their agreement shows little. RPBE has no dispersion, so it binds large fragments too weakly, to the slab and to each other. A star marks what is adsorbed. Energies are electronic, with no zero-point energy unless they say so. PET-MAD ran with D3 dispersion. The slab is Pt48Si48, with its lowest 48 atoms held, in a cell of 1.58 nm² by 25 Å, with a dipole correction. Its k-mesh is 2×2 shifted for structures and 2×2 shifted for energies, which are extrapolated from a Gaussian smearing of 0.2 eV. Each energy had a search for lower electronic states. rev-vdW-DF2's also tested for a magnet, and the other methods have spin only where it found one. In a bond or a structure the slab's atoms are marked (s) and the layer's (l), and z is from the slab's highest atom under the layer alone. Atoms count as bonded within 1.22 times the sum of their covalent radii plus 0.1 Å, and hollows of different stacking aren't told apart. Wavenumbers are with the slab held still, so by the reduced mass the stretch of a bond to one of its atoms is too low, by up to about half where that atom is much the lighter. The layer is held still too, so the stretch of a heavy atom's bond to one of its light atoms can be several times too low. The layer's copies are spectators, and whatever the equation names is added to them. Every structure has that same count, which stay whole on the slab but are arranged anew, and its energy is taken against the layer alone, as its own search arranged it, which needn't be the lowest way. What is added can squeeze the spectators into the rest of a small cell, which can cost more than on a wide face at this coverage. Only a metal atom that is added, bare or in a complex, may bond to spectators, and not if one of its ligands is their like. Any other bond to one counts as another species, and so as another step. Whether such a layer would form, or last at a process's temperature, isn't tested here. Each reactant and product is at its lowest found, in a cell of its own with the whole layer. But SiH3Cl* was sought by landing the free molecule, so a lower form may lie behind a barrier. A path may pass through such a form, and the values still count from the given one.", "the_layer_alone_in_rev-vdW-DF2": {"copies_by_their_bonds": {"F to 1 Si": 8}}, "search": "The learned potential PET-MAD began 18 scans and 40 guesses with the bonds half made, tried tops in 64 further arrangements of the spectators, and refined the lowest. A further search put DFT's top on the clean face among the spectators. DFT tried only the lowest few paths, and a lower one may exist. Moves between sites, of the spectators too, are taken to be faster than the step.", "known_errors": ["Against 15 barriers of small molecules on Ru, Rh, Ir and NiAl, derived from measurements (three are those of functionals that match molecular beams, one of them RPBE), the mean absolute error was 0.41 eV (46% of the mean size) in rev-vdW-DF2, 0.50 (55%) in r²SCAN+rVV10, 0.35 (39%) in optB88-vdW and 0.16 (18%) in RPBE. On average rev-vdW-DF2 put the 7 from the gas 0.56 eV (77%) too low, the 5 splittings on the surface 0.29 eV (31%) too low and the 3 recombinations 0.28 eV (22%) too high. In rev-vdW-DF2, 29 differences between them of over 0.2 eV (0.87 on average) were 58% off, and 86% had the right sign. So rev-vdW-DF2 missed our pass mark (0.2 eV and 25%, with differences under 50% off and 85% right in sign). RPBE met it. Trends between faces are barely tested. No measured case had a halogen, a precursor or a large ligand, or was on Mo or a silicide.", "That check is of clean faces. Among spectators only two values were checked, water's binding among O on Ru and CO's barrier to burning among O on Rh (with 0.44 of a layer, against the measured 0.5), and the mean absolute error was 0.18 eV (20% of the mean size) in rev-vdW-DF2, 0.33 (37%) in r²SCAN+rVV10, 0.18 (21%) in optB88-vdW and 0.27 (30%) in RPBE. These are too few for a pass.", "A lower arrangement may exist. A fragment that is no step's reactant has seldom had such a start.", "Of 161 random states and tops on covered faces, a search twice as long from another seed found one lower by over 0.1 eV for 29 (18%), by 1.12 eV at most, and only a higher one for 25. It found one for 1 of the 2 that had none.", "In 14 random cases with no spin in the narrower cells, VASP's r²SCAN+rVV10 gave the saddles' heights over their two ends within 0.008 eV of this program's on average (1.0% of their mean size), and 0.04 eV at worst."], "outcome": "The top is a saddle that was converged on DFT's forces, with a negative curvature along its mode. DFT relaxations from its two sides gave the structures before and after it. Those could stop at 0.05 eV/Å, so either may be a shelf and no true minimum.", "top_above_the_reactants_eV": {"covered": {"rev-vdW-DF2": 0.44, "r²SCAN+rVV10": 0.44, "optB88-vdW": 0.55, "RPBE": 0.65, "range": "0.21 eV, 40% of their mean size (0.11 eV without RPBE)"}, "clean": {"rev-vdW-DF2": 0.33, "r²SCAN+rVV10": 0.29, "optB88-vdW": 0.4, "RPBE": 0.37}}, "top_above_the_free_molecule_eV": {"covered": {"rev-vdW-DF2": 0.1, "r²SCAN+rVV10": 0.03, "optB88-vdW": 0.1, "RPBE": 0.93, "range": "0.90 eV, 310% of their mean size (0.07 eV without RPBE)", "signs": "too near zero to tell"}, "clean": {"rev-vdW-DF2": 0.01, "r²SCAN+rVV10": -0.06, "optB88-vdW": 0.0, "RPBE": 0.56}}, "top_above_the_products_eV": {"covered": {"rev-vdW-DF2": 0.49, "r²SCAN+rVV10": 0.58, "optB88-vdW": 0.5, "RPBE": 0.35, "range": "0.23 eV, 48% of their mean size (0.09 eV without RPBE)"}, "clean": {"rev-vdW-DF2": 1.64, "r²SCAN+rVV10": 1.88, "optB88-vdW": 1.64, "RPBE": 1.72}}, "reaction_energy_eV": {"covered": {"rev-vdW-DF2": -0.06, "r²SCAN+rVV10": -0.13, "optB88-vdW": 0.05, "RPBE": 0.3, "range": "0.43 eV, 319% of their mean size (0.18 eV without RPBE)", "signs": "differ"}, "clean": {"rev-vdW-DF2": -1.31, "r²SCAN+rVV10": -1.59, "optB88-vdW": -1.24, "RPBE": -1.35}}, "rise_of_the_top_from_the_clean_face_eV": {"rev-vdW-DF2": 0.09, "r²SCAN+rVV10": 0.09, "optB88-vdW": 0.09, "RPBE": 0.37, "range": "0.28 eV, 175% of their mean size (0.00 eV without RPBE)", "signs": "agree"}, "rates": {"about": "By transition-state theory, at kT/h over the highest in free energy of the top and the two sides, with no tunnelling, diffusion or count of equivalent paths. Where two fragments meet, a constant is per site, and is to be multiplied by both coverages. The adsorbate's atoms vibrate harmonically on a rigid slab, with imaginary modes and those under 50 cm⁻¹ raised to that, which understates the entropy of what is loosely bound. They leave out the layer's own vibrations and the entropy of its arrangements.", "°C": [200, 300, 400], "forward": {"rev-vdW-DF2_zero_point_change_to_the_top_eV": -0.03, "rev-vdW-DF2_prefactor_over_the_top_at_300_°C_per_s": "2.3e+11", "log10_rate_constant_per_s": {"rev-vdW-DF2": [7.0, 7.8, 8.3], "r²SCAN+rVV10": [7.0, 7.7, 8.3], "optB88-vdW": [5.9, 6.8, 7.5], "RPBE": [4.8, 5.9, 6.7], "range": [2.2, 1.9, 1.6], "range_without_RPBE": [1.1, 1.0, 0.8]}}, "backward": {"rev-vdW-DF2_zero_point_change_to_the_top_eV": -0.03, "rev-vdW-DF2_prefactor_over_the_top_at_300_°C_per_s": "6.0e+12", "log10_rate_constant_per_s": {"rev-vdW-DF2": [7.8, 8.7, 9.3], "r²SCAN+rVV10": [6.9, 7.9, 8.7], "optB88-vdW": [7.8, 8.7, 9.3], "RPBE": [9.3, 10.0, 10.4], "range": [2.4, 2.1, 1.7], "range_without_RPBE": [0.9, 0.8, 0.6]}}, "from_the_gas": {"about": "Of an ideal gas that is trapped at every collision, and then either leaves or takes this step, on 15 sites a nm². It assumes a free way to where the path begins, which may be a ready hole in the layer, so the real chance may be orders of magnitude lower.", "collisions_per_site_and_s_at_10_Pa": [9900.0, 9000.0, 8300.0], "log10_chance_per_collision_if_the_way_in_is_free": {"rev-vdW-DF2": [-5.2, -4.9, -4.6], "r²SCAN+rVV10": [-4.5, -4.3, -4.1], "optB88-vdW": [-5.2, -4.9, -4.6], "RPBE": [-14.1, -12.2, -10.8], "range": [9.6, 7.9, 6.7], "range_without_RPBE": [0.7, 0.6, 0.5]}}}, "in_rev-vdW-DF2": {"apart": {"SiH3Cl*": "it lies clear of the slab", "H*": "H to 1 Pt", "SiH2Cl*": "Si to 1 Pt"}, "along_the_path": {"before": {"eV_against_the_top_on_the_structures_mesh": -0.41, "parting_Si1–H3_Å": 1.54, "bonded": "no bond to the slab"}, "top": {"eV_against_the_top_on_the_structures_mesh": 0.0, "parting_Si1–H3_Å": 1.82, "bonded": "Si to 1 Pt; H to 1 Pt"}, "after": {"eV_against_the_top_on_the_structures_mesh": -0.09, "parting_Si1–H3_Å": 2.29, "bonded": "Si to 1 Pt; H to 2 Pt"}}, "at_the_top": {"bonds_to_the_slab_Å": {"Si1–Pt(s)": [2.64], "H3–Pt(s)": [1.67]}, "own_bonds_Å": {"Si1–H2": 1.48, "Si1–H3": 1.82, "Si1–H4": 1.48, "Si1–Cl5": 2.06}, "bader_charge_e": 0.28, "bader_charges_e": {"Si1": 2.42, "H2": -0.62, "H3": -0.22, "H4": -0.59, "Cl5": -0.71}, "work_function_eV": {"the_layer_alone": 6.17, "with_it": 5.88}, "wavenumbers_cm-1": "113i 51 73 137 178 410 491 518 629 693 803 908 1728 2198 2244", "to_the_nearest_spectators_Å": ["Si1–F(l) 3.08", "Si1–F(l) 3.13", "Si1–F(l) 3.37"], "structure_Å": "Si1 0.00 0.00 2.10; H2 -0.33 -1.43 2.28; H3 0.93 -0.07 0.54; H4 -0.97 0.93 2.71; Cl5 1.85 0.40 2.93; Pt(s) -0.26 0.54 -0.47; F(l) 0.12 3.05 1.70; F(l) -3.07 0.29 1.54; F(l) 2.01 -2.65 1.53"}}, "notes": ["The two faces' tops are bound in unlike ways, so their difference includes a change of path.", "In RPBE the reactant lies above the free molecule at this structure, so barriers and rates from that state mean little there."], "doubts": ["The barrier to getting through the layer from the gas has no estimate here, and may be what limits this step."], "run_times": ["a search for a fragment's layers with the learned potential PET-MAD (120 atoms): 4,439 s on 16 vCPUs (AMD EPYC).", "anneals by molecular dynamics, and relaxations with a learned potential, and not DFT (104 atoms): 102 s on one shared H100.", "relaxations with a learned potential, and not DFT (104 atoms): 1 s on one shared H100.", "rev-vdW-DF2 relaxation of a slab in our DFT code, 3 runs (104 atoms): 104 to 153 s each on 16 vCPUs (AMD EPYC, Intel Xeon).", "rev-vdW-DF2 single point on a slab in our DFT code, with a search for lower electronic states, 3 runs (104 to 109 atoms): 52 to 448 s each on 16 vCPUs (AMD EPYC, Intel Xeon).", "a search for a fragment's poses with the learned potential PET-MAD (101 atoms): 316 s on 16 vCPUs (Intel Xeon).", "a search for a step's saddles with the learned potential PET-MAD, 3 runs (101 to 109 atoms): 936 to 1,943 s each on 16 vCPUs (AMD EPYC, Intel Xeon).", "a search for a fragment's poses among spectators with the learned potential PET-MAD (109 atoms): 372 s on 16 vCPUs (AMD EPYC).", "rev-vdW-DF2 search for a saddle and its ends in our DFT code, with the learned potential PET-MAD choosing the steps, 3 runs (109 atoms): 1,003 to 1,840 s each on 16 vCPUs (Intel Xeon).", "r²SCAN+rVV10 single point on a slab in our DFT code, with a search for lower electronic states, 2 runs (104 to 109 atoms): 228 to 287 s each on 16 vCPUs (AMD EPYC, Intel Xeon).", "optB88-vdW single point on a slab in our DFT code, with a search for lower electronic states, 2 runs (104 to 109 atoms): 43 to 65 s each on 16 vCPUs (AMD EPYC, Intel Xeon).", "RPBE single point on a slab in our DFT code, with a search for lower electronic states, 2 runs (104 to 109 atoms): 36 to 51 s each on 16 vCPUs (AMD EPYC, Intel Xeon).", "rev-vdW-DF2 force constants of an adsorbate by finite differences in our DFT code (109 atoms): 987 s on 16 vCPUs (Intel Xeon)."]}